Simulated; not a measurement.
{"film": "amorphous GeO₂", "guest": "Ni", "charge": "0", "method": "Plane-wave PAW DFT in our DFT code, at Γ, in fixed periodic cells with one added atom of the guest. Many starts were proposed by a learned potential, and r²SCAN found every structure here, with a cutoff of 330 eV, coarse grids and a held total spin. Energies are single points at those structures, with a free spin and the program's search for lower electronic states, in r²SCAN, r²SCAN+rVV10 and PBEsol at 570 eV, and in HSE06 and DD-PBE0 at 510 eV. (The cutoffs are smooth, and the program's warnings quote their upper ends, 10% higher.) Another method may prefer another site, spin or path than r²SCAN's. DD-PBE0 is PBE0 with 1/ε∞ of exact exchange, here 0.4. A full shell with a wide gap was tested for a magnetic state only in r²SCAN. There is no spin–orbit coupling, and no thermal or zero-point term. A cell's highest filled and lowest empty Kohn–Sham levels are given where they lie at the guest, shifted for its images, which can put them outside the gap.", "cells": "The film is modelled by 6 periodic cells, with no surface, which were chosen from 11 for a low energy and a wide gap. First the learned potential PET-MAD-S 1.6 quenched them from the melt at a median rate of about 60 K/ps, with springs to keep hot anions from pairing. r²SCAN, in an earlier build of our DFT code, then aged each by keeping whichever of over 100 local disturbances lowered it, and r²SCAN+rVV10 relaxed it to zero stress. This record uses 2 of them.", "check_against_measurements": "This film and charge haven't been checked. In the method's main check, which it missed, singly charged ions' barriers in SiO₂ and As₂Se₃ were about a quarter too low. Six looser comparisons were from 56% too low to 31% too high, and four disputed or doubtful measurements were missed by factors of 2 to 9.", "known_errors": "Cells' barriers scatter by a median 21% of their mean. A missed chain leaves a barrier too high, and a missed site too low. Searched twice as hard from another seed, 11 barriers under 2.8 eV moved by a mean of 7% (37% at worst). Higher ones are usually too high: 11 moved by a mean of 12% (39% at worst), mostly downwards. The RPA, at r²SCAN's structures, differed from 113 full shells' barriers by a mean of 4%, and VASP's r²SCAN from 14 barriers by 1%. In cells four times as large, 9 barriers at charge +1 moved by a mean of 1.4%, and 3 other saddles weren't found again. Real films have rarer and deeper traps, and other defects, than a few small cells do.", "film_alone": {"atoms_in_a_cell": {"Ge": 36, "O": 72}, "density_g_per_cm3": 3.45, "r²SCAN_permittivity_at_Γ_as_a_median_of_three_cells": {"static": 5.12, "optical": 2.5}, "gap_at_Γ_eV": {"r²SCAN": 4.08, "r²SCAN+rVV10": 4.04, "PBEsol": 3.39, "HSE06": 5.33, "DD-PBE0": 7.73}}, "definitions": "A cell's barrier is the highest top on the lowest chain of hops found that takes the guest from its lowest site to a site at least 10 Å away, and counts from the lowest site. The search, in r²SCAN, pulled the guest from the low sites in many directions, ran elastic bands between some of them, converged the saddles that mattered, and relaxed to both sides of each. The other methods were run only at the first site and r²SCAN's one or two highest tops, so they can miss their own highest. It's that atom's own barrier, with no field and no other defect. The charge is the whole cell's, and the barrier has no correction for its images. The film's strain energy is that of its atoms as they stand, with the guest taken away, over the untouched film. Its lasting change compares the last site with the first, each emptied and relaxed. Two of the film's atoms count as bonded up to 0.33 Å over their covalent radii's sum, unless both are Si, Ge, B or P and they share two or more N, O or C neighbours. A bond is listed as broken or made only if their distance also changes by over 0.5 Å, and a metal's contacts with metals, Si or Ge aren't listed.", "this_charge's_mean_energy_over_the_stablest_at_mid-gap_eV": {"r²SCAN": 0.53, "HSE06": 1.11}, "mean_barrier_eV": {"r²SCAN": 2.39, "r²SCAN+rVV10": 2.39, "PBEsol": 1.78, "HSE06": 2.48, "DD-PBE0": 2.99}, "methods_spread_percent_of_r²SCAN's": 51, "methods_agree_on_the_cells'_order": false, "rates": {"about": "log₁₀ of the rate a second of such a move, from each method's mean barrier, with an assumed prefactor of 10¹³ a second, no field, and the film and the charge unchanged. An error of 0.2 eV is 1.5 powers of ten at 400 °C.", "100 °C": {"r²SCAN": -19.3, "r²SCAN+rVV10": -19.3, "PBEsol": -11.0, "HSE06": -20.5, "DD-PBE0": -27.4, "r²SCAN's_slowest_and_fastest_cells": [-19.7, -18.8]}, "400 °C": {"r²SCAN": -4.9, "r²SCAN+rVV10": -4.9, "PBEsol": -0.3, "HSE06": -5.6, "DD-PBE0": -9.4, "r²SCAN's_slowest_and_fastest_cells": [-5.1, -4.6]}}, "by_cell": {"cell 1": {"search": "13 paths that a learned potential proposed, 644 pulls (82 of them drawing together atoms of the film that had lost a bond) and 35 bands met 450 sites and 73 converged saddles, in 32,375 force calls, of which the last 3,040 gained little or nothing.", "barrier_eV": {"r²SCAN": 2.42, "r²SCAN+rVV10": 2.46, "PBEsol": 1.87, "HSE06": 2.44, "DD-PBE0": 3.02}, "r²SCAN": {"lowest_site": {"film's_bonds_changed": {"broken": {"Ge–O": 1}}, "neighbours_Å": "O 1.82, O 2.01, O 2.06, O 2.13, O 2.14", "guest's_Bader_charge_e": 1.33, "cell's_moment_μB": 2.0, "guest's_Hirshfeld_moment_μB": 1.68, "highest_filled_level": {"over_the_film's_valence_edge_eV": 1.65, "share_on_the_guest": 0.52}, "lowest_empty_level": {"over_the_film's_valence_edge_eV": 4.19, "share_on_the_guest": 0.57}, "film's_strain_energy_eV": 5.82, "atoms_within_3.6_Å_of_the_guest_xyz": "O 0.47 1.34 -1.14; O -1.90 0.31 0.57; O -0.72 -1.92 0.16; O 0.00 -0.47 2.07; O 1.97 -0.77 0.32; Ge -1.71 -1.25 1.70; Ge 1.53 -1.30 2.00; Ge 0.23 1.93 -2.71; Ge -3.15 1.49 0.27; Ge 3.55 -0.13 -0.10; O 1.36 -1.27 -3.03; Ge -0.89 -3.38 -0.77"}, "highest_top": {"distance_from_the_lowest_site_Å": 9.6, "film's_bonds_changed_since_then": {"made": {"Ge–O": 1}}, "neighbours_Å": "O 2.05, O 2.06, O 2.22, O 2.32, Ge 2.45", "guest's_Bader_charge_e": 0.79, "cell's_moment_μB": 0.0, "guest's_Hirshfeld_moment_μB": 0.88, "film's_strain_energy_eV": 2.2, "atoms_within_3.6_Å_of_the_guest_xyz": "O 0.20 -0.83 1.86; O -1.25 0.02 -1.63; O -1.08 1.30 1.44; O 0.82 -1.77 -1.24; Ge -0.94 -1.82 -1.35; Ge -1.29 -0.09 2.56; O -1.64 -2.67 0.04; O -2.70 -0.99 2.15"}, "hops": [{"top_eV": 1.51, "neighbours_at_the_top_Å": "O 1.89, O 1.95, O 2.07, O 2.11, O 2.30", "next_site_eV": 0.57, "neighbours_there_Å": "O 1.95, O 2.03, O 2.04, O 2.08, O 2.10", "guest_moves_Å": 1.4, "film's_largest_move_Å": 3.7}, {"top_eV": 1.89, "top_is": "the highest point of a pull or a band, as no saddle converged", "neighbours_at_the_top_Å": "O 1.94, O 1.96, O 1.99, O 2.34, O 2.40", "next_site_eV": 0.54, "neighbours_there_Å": "O 1.79, O 1.94, O 2.00, O 2.01", "guest_moves_Å": 2.0, "film's_largest_move_Å": 1.1, "lesser_sites_passed": 2}, {"top_eV": 1.67, "neighbours_at_the_top_Å": "O 1.85, O 1.89, O 1.97, O 2.34", "next_site_eV": 0.56, "neighbours_there_Å": "O 1.91, O 2.01, O 2.02, O 2.04, O 2.08", "guest_moves_Å": 1.2, "film's_largest_move_Å": 3.7, "lesser_sites_passed": 3}, {"top_eV": 2.18, "neighbours_at_the_top_Å": "O 2.00, O 2.07, O 2.23, O 2.23, O 2.44", "next_site_eV": 1.01, "neighbours_there_Å": "O 1.84, O 2.05, O 2.06, Ge 2.32", "guest_moves_Å": 3.6, "film's_largest_move_Å": 2.0, "lesser_sites_passed": 3}, {"top_eV": 2.31, "neighbours_at_the_top_Å": "O 1.80, O 1.88, Ge 2.30", "next_site_eV": 1.47, "neighbours_there_Å": "O 1.90, O 2.08, O 2.15, Ge 2.48, O 2.50", "guest_moves_Å": 4.4, "film's_largest_move_Å": 1.8, "lesser_sites_passed": 7}, {"top_eV": 2.42, "neighbours_at_the_top_Å": "O 2.05, O 2.06, O 2.22, O 2.32, Ge 2.45", "next_site_eV": 1.03, "neighbours_there_Å": "O 1.76, O 2.01, Ge 2.34", "guest_moves_Å": 3.2, "film's_largest_move_Å": 1.3, "lesser_sites_passed": 4}], "film's_bonds_changed_at_the_end": {"broken": {"Ge–O": 1}, "made": {"Ge–O": 1}}, "lasting_change_in_the_film_eV": 0.0}}, "cell 2": {"search": "16 paths that a learned potential proposed, 479 pulls (65 of them drawing together atoms of the film that had lost a bond) and 19 bands met 309 sites and 57 converged saddles, in 22,353 force calls, of which the last 3,802 gained little or nothing.", "barrier_eV": {"r²SCAN": 2.36, "r²SCAN+rVV10": 2.32, "PBEsol": 1.69, "HSE06": 2.52, "DD-PBE0": 2.96}, "r²SCAN": {"lowest_site": {"film's_bonds_changed": {"broken": {"Ge–O": 1}}, "neighbours_Å": "O 1.90, O 1.98, O 2.05, O 2.08, O 2.21", "guest's_Bader_charge_e": 1.34, "cell's_moment_μB": 2.0, "guest's_Hirshfeld_moment_μB": 1.7, "highest_filled_level": {"over_the_film's_valence_edge_eV": 1.69, "share_on_the_guest": 0.54}, "film's_strain_energy_eV": 5.71, "atoms_within_3.6_Å_of_the_guest_xyz": "O 0.35 -1.85 -0.28; O 1.71 0.94 -0.34; O -0.60 1.96 -0.13; O 0.43 -0.11 2.04; O -1.94 -0.44 0.95; O 0.18 0.87 -2.45; Ge -1.10 -0.99 2.41; Ge 0.80 2.34 -1.41; Ge -0.66 -3.04 0.43; Ge -2.03 2.50 0.71; Ge 3.32 0.32 -0.52; Ge -3.07 -1.49 0.01; O -3.02 -0.64 -1.50; O -1.98 1.80 2.33; O -0.91 -2.69 2.17"}, "highest_top": {"distance_from_the_lowest_site_Å": 8.0, "film's_bonds_changed_since_then": {"made": {"Ge–O": 1}}, "neighbours_Å": "O 1.96, O 1.97, O 2.08", "guest's_Bader_charge_e": 0.82, "cell's_moment_μB": 2.0, "guest's_Hirshfeld_moment_μB": 1.14, "film's_strain_energy_eV": 2.04, "atoms_within_3.6_Å_of_the_guest_xyz": "O 1.36 1.03 -0.96; O -0.54 -1.64 0.95; O -0.15 1.86 0.91; Ge 1.57 2.08 0.51; Ge -1.01 -1.06 2.56; Ge -1.42 2.63 -0.41; O 1.88 -1.88 -1.65; O 0.38 -0.16 3.11; Ge -1.42 -3.00 0.15; O 2.54 1.31 1.70; O -1.57 2.02 -2.13; O -2.37 0.06 2.44; Ge 1.78 1.23 -2.66; O -2.86 -2.14 -0.24"}, "hops": [{"top_eV": 2.35, "neighbours_at_the_top_Å": "O 1.85, O 2.02, Ge 2.21, O 2.21, O 2.24", "next_site_eV": 0.75, "neighbours_there_Å": "O 1.84, O 2.04, O 2.13, O 2.17, Ge 2.38", "guest_moves_Å": 1.9, "film's_largest_move_Å": 2.3, "lesser_sites_passed": 2}, {"top_eV": 1.78, "neighbours_at_the_top_Å": "O 1.92, O 1.94, O 2.12, O 2.50", "next_site_eV": 0.58, "neighbours_there_Å": "O 1.95, O 1.97, O 2.01, O 2.12, O 2.17", "guest_moves_Å": 1.6, "film's_largest_move_Å": 1.6, "lesser_sites_passed": 2}, {"top_eV": 1.57, "neighbours_at_the_top_Å": "O 1.76, O 1.84, O 2.08, O 2.41", "next_site_eV": 0.39, "neighbours_there_Å": "O 1.91, O 1.95, O 1.97, O 1.99, O 2.10", "guest_moves_Å": 2.6, "film's_largest_move_Å": 0.4}, {"top_eV": 2.13, "top_is": "the highest point of a pull or a band, as no saddle converged", "neighbours_at_the_top_Å": "O 1.90, O 1.98, O 1.99", "next_site_eV": 0.89, "neighbours_there_Å": "O 1.79, O 2.01, O 2.04, O 2.04", "guest_moves_Å": 3.0, "film's_largest_move_Å": 2.0, "lesser_sites_passed": 2}, {"top_eV": 1.75, "neighbours_at_the_top_Å": "O 1.90, O 1.97, O 2.05", "next_site_eV": 0.56, "neighbours_there_Å": "O 1.88, O 1.97, O 2.00, O 2.12", "guest_moves_Å": 2.1, "film's_largest_move_Å": 2.1, "lesser_sites_passed": 1}, {"top_eV": 2.36, "neighbours_at_the_top_Å": "O 1.96, O 1.97, O 2.08", "next_site_eV": 1.12, "neighbours_there_Å": "O 1.79, O 2.00, Ge 2.31", "guest_moves_Å": 4.9, "film's_largest_move_Å": 1.9, "lesser_sites_passed": 3}], "film's_bonds_changed_at_the_end": {"broken": {"Ge–O": 1}, "made": {"Ge–O": 1}}, "lasting_change_in_the_film_eV": 0.0}}}, "doubts": ["Some of these results are doubtful; see the notes after them."], "notes_on_the_results": {"doubts": ["At the highest top in cell 1, in HSE06 and DD-PBE0, an electron lies in the film, away from the guest.", "At the highest top in cell 1, in r²SCAN, r²SCAN+rVV10 and PBEsol, much of the spin lies in the film, away from the guest.", "At the highest top in cell 1, the state in r²SCAN, r²SCAN+rVV10, PBEsol, HSE06 and DD-PBE0 has a moment of about 0 μB, but the structure was found with 2.", "At the highest top in cell 2, in r²SCAN, r²SCAN+rVV10, PBEsol, HSE06 and DD-PBE0, an electron lies in the film, away from the guest."]}, "run_times": ["further relaxations at one charge, in r²SCAN at the searches' cutoff, in our DFT code, 2 runs (109 atoms): 184 to 204 s each on one H100.", "a stretch of the search for hops, in r²SCAN at the searches' cutoff, in our DFT code, 6 runs (109 atoms): 1,108 to 4,230 s each on one H100.", "searches for saddles and their ends with a learned potential, and not DFT, 4 runs (109 atoms): 665 to 843 s each on one shared H100.", "saddles from proposed paths, in r²SCAN at the searches' cutoff, in our DFT code, 2 runs (109 atoms): 936 to 1,110 s each on one H100.", "bands that could complete a lower chain, in r²SCAN at the searches' cutoff, in our DFT code (109 atoms): 199 s on one H100.", "single points in r²SCAN, with the search for lower states, in our DFT code, 6 runs (108 to 109 atoms): 710 to 1,456 s each on 8 vCPUs (AMD EPYC 9755).", "single points in r²SCAN, then r²SCAN+rVV10, then PBEsol, with the search for lower states, in our DFT code, 6 runs (109 atoms): 329 to 510 s each on 8 vCPUs (AMD EPYC 9755).", "single points in HSE06, then DD-PBE0, with the search for lower states, in our DFT code, 6 runs (109 atoms): 38 to 64 s each on one H100.", "relaxations of the film with the guest taken out, in r²SCAN at the searches' cutoff, in our DFT code, 2 runs (108 atoms): 359 to 474 s each on 4 vCPUs (AMD EPYC 9755)."]}